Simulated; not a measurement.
{"reaction": "[Ca(C₅H₇O₂)(H₂O)₅]⁺ ⇌ [Ca(C₅H₇O₂)(OH)(H₂O)₃] + H₂O + H⁺", "what": "Loss of a proton from Ca(II) with 1 × acetylacetonate, at a net charge of +1", "ligand": {"name": "acetylacetonate", "as_a_neutral_molecule": "C₅H₈O₂", "SMILES_without_its_movable_protons,_and_with_its_donors_numbered": "CC(=[O:1])[CH-:3]C(C)=[O:2]"}, "about": "An equilibrium in water at 25 °C and infinite dilution, of the sort that decides what wet etches, cleans and polishes dissolve and keep in solution. A complex here has one central atom, and is given in its lowest form found, with whatever number of bound waters that has. Ions and ligands are crossed to fill series, so many of these species would really precipitate, polymerise or react further, or form too slowly to be seen, and none of that is considered.", "series": ["Loss of a proton from M(II) with 1 × acetylacetonate, at a net charge of +1", "Loss of a proton from Ca(II) with 1 × L, at a net charge of +1", "Loss of a proton from Ca(II) with n × acetylacetonate, at a net charge of +2 − n", "Loss of a proton from Ca(II) with 1 × acetylacetonate, at a net charge of q"], "method": {"solvent": "There are two models of the water, both inside a continuum. The fuller one gives each solute 12 explicit outer waters, beyond any that are bound to its centre. The other has no outer waters. The continuum has no hydrogen bonds, and hydrates small or highly charged ions too weakly, so without outer waters a reaction that neutralises charge is often too favourable by many powers of ten.", "structures": "The learned potential OrbMol-v2, with a cheap continuum and corrections from DFT, searched the number of bound waters, the donors, the protons' places, the shape and the conformation. The lowest forms were then relaxed in B3LYP-D4 by PySCF, in C-PCM water with SMD's radii, with def2-SVP on H to F, def2-TZVP on heavier atoms (less the main groups' f functions), and diffuse functions on N, chalcogens and halogens. They were ranked by their free energy in ωB97M-V, the main method, less 8 kJ/mol for each bound water, which is our estimate of its gain from outer waters. The lowest was given outer waters, as were any close second and any likely form with one or two more bound waters, which may last only among outer ones. The lowest of those was then taken, by that method and the potential's vibrations, or by DFT's own where those were in doubt. It's used in every method. The model with no outer waters uses the form from which that cluster was begun, which needn't be its own lowest. Except under its clusters, a species is described below as it is with no outer waters.", "outer_waters": "The learned potential searched about 250 arrangements of the outer waters on that form, and B3LYP-D4 relaxed the whole of the likeliest cluster in which the solute keeps its protons and ligands. Its vibrations are from one-sided differences of DFT's forces, less the potential's estimate of their anharmonic error. A solute X has the chemical potential of X(H₂O)₁₂, less that of (H₂O)₁₂ at a twelfth of the liquid's concentration. One minimum so stands for the liquid's many arrangements. Bound waters may come off as it relaxes, which leaves more than 12 outer ones, and those further ones are subtracted at water's own chemical potential. The solute's conformation isn't searched again among the waters, so it may keep an inner hydrogen bond that they would really open. A free ligand, or an ion with only water's ligands, usually has the mean of two or three independent searches. Any CCSD(T) value with outer waters is ωB97M-V's, plus what CCSD(T) changes in the reaction without them, in which each proton is for this counted as H₃O⁺ less H₂O. There is none if a species has another form among the waters.", "free_energies": "All methods share the terms for nuclear motion: a rigid rotor with B3LYP-D4's unscaled harmonic vibrations, from differences of its forces, with Grimme's free-rotor entropy for modes under about 100 cm⁻¹. Small imaginary wavenumbers, which waters' nearly free turns often give, count as real. The terms include the spin's multiplicity and the symmetry number, which for a complex and its clusters is that of its donors on the nearest ideal polyhedron, halved if it's chiral and its ligand isn't. A linear complex has the whole molecule's, if that is larger. Other forms, conformers and orbital degeneracy aren't counted. Solutes are at 1 mol/L, and water is the pure liquid.", "energies": "Final energies are single points by PySCF, in the def2-TZVPD basis with density fitting, in SMD's continuum of water at 25 °C, with SMD18's radii for Br and I and at least 2 Å for each metal. Elements past Kr have def2's scalar-relativistic core potentials, and there is no other relativity, no spin–orbit coupling and no counterpoise correction. The second continuum is C-PCM, with 1.2 times the van der Waals radii (1.32 Å for H, and at least 2.4 Å for metals) and no surface tensions. The values in a vacuum are on the same structures. There most ions with two or more negative charges don't bind their last electrons, which only the basis holds in.", "water": "With outer waters, a water molecule's chemical potential is the step from (H₂O)₁₂ to (H₂O)₁₃, by the means of about 16 searches of each. Without them, it's that of one molecule in the continuum, at 55.34 mol/L.", "protons": "With outer waters, the proton's chemical potential is calculated, as the step from (H₂O)₁₂ to H⁺(H₂O)₁₂. Without them it isn't calculated: its hydration free energy is −1112.5 kJ/mol, which Tissandier and colleagues derived from measurements (as given by Kelly, Cramer and Truhlar, J. Phys. Chem. B 111, 408).", "properties": "Charges, spins and Wiberg's bond orders are of ωB97M-V's orbitals in SMD, in intrinsic atomic orbitals that are built on the free atoms' Hartree–Fock orbitals. The frontier levels are that calculation's too, where the lowest empty one is often a diffuse state, and the dipole is about the centre of mass.", "tests": "Of 464 species that were searched again with twice the starts, 13 came out over 14 kJ/mol lower with outer waters, which is 2.5 powers of ten in a constant, and 13 as much higher. The largest fall was 25 kJ/mol. Of 925 searches of outer waters on ions that had several, 1 ended over 25 kJ/mol above their middle one, or the lower of two. Such a stray is left out, but wouldn't be noticed in a complex with a ligand, which nearly always has only one. In 189 reactions with no outer waters, ωB97M-V/def2-QZVPPD was 2.9 kJ/mol from the main method on average (4.2% of their free energies' mean size). In 189 reactions with no outer waters, ωB97M-V by Psi4 was 0.9 kJ/mol from the main method on average (1.3% of their free energies' mean size).", "runs": "The runs below include those on rival forms, whose warnings needn't apply to the forms that are used."}, "results": [{"model": "with 12 outer waters", "equation": "[Ca(C₅H₇O₂)(H₂O)₅]⁺ ⇌ [Ca(C₅H₇O₂)(OH)(H₂O)₃] + H₂O + H⁺", "known_error": "Against 183 pKa values of complexes and oxoacids that were measured, or follow from measured constants, ωB97M-V's values with 12 outer waters were 1.6 powers of ten off on average (26% of their mean size), with a mean error of −0.3. The other methods' average misses were: PBE0-D3(BJ) 2.2, r²SCAN-D4 2.6, CCSD(T) 2.1 (on 81). Between like-charged cases that differ only in the ion or the ligand, the 1548 changes were off by 55% of their measured mean size, and 90% of the 1221 of a power of ten or more had the right sign. Within one oxidation state, the 563 changes were off by 80% of their measured mean size, and 85% of the 362 of a power of ten or more had the right sign. The check of ωB97M-V, whose marks were 2 powers of ten, 50% and 85%, was missed. For the 50 with this case's charges, the mean error was −0.1, with a standard deviation of 2.5. For the 6 with this ion, the mean error was −1.4, with a standard deviation of 2.6. Too few have this ligand to give an error for those.", "scatter": "Independent searches of one solute's outer waters scatter by about 6 kJ/mol, which here is a standard deviation of about 1.4 in the value.", "pKa": {"ωB97M-V": 13.6, "PBE0-D3(BJ)": 10.7, "r²SCAN-D4": 11.5}, "agreement": "The 3 methods agree in sign, and span 2.9, or 21% of ωB97M-V's value. They share the structures and the model of the water, whose errors aren't in that spread."}, {"model": "with no outer waters", "equation": "[Ca(C₅H₇O₂)(H₂O)₅]⁺ ⇌ [Ca(C₅H₇O₂)(OH)(H₂O)₃] + H₂O + H⁺", "known_error": "Against 184 pKa values of complexes and oxoacids that were measured, or follow from measured constants, ωB97M-V's values with no outer waters were 3.7 powers of ten off on average (61% of their mean size), with a mean error of −1.6. The other methods' average misses were: PBE0-D3(BJ) 3.7, r²SCAN-D4 3.6, LC-ωPBE-D3(BJ) 3.8, CCSD(T) 4.3 (on 98). Between like-charged cases that differ only in the ion or the ligand, the 1583 changes were off by 91% of their measured mean size, and 87% of the 1256 of a power of ten or more had the right sign. Within one oxidation state, the 564 changes were off by 118% of their measured mean size, and 85% of the 363 of a power of ten or more had the right sign. The check of ωB97M-V, whose marks were 2 powers of ten, 50% and 85%, was missed. For the 50 with this case's charges, the mean error was −2.6, with a standard deviation of 3.1. For the 6 with this ion, the mean error was −0.5, with a standard deviation of 2.7. Too few have this ligand to give an error for those.", "pKa": {"ωB97M-V": 14.5, "PBE0-D3(BJ)": 16.6, "r²SCAN-D4": 16.1, "LC-ωPBE-D3(BJ)": 16.6}, "agreement": "The 4 methods agree in sign, and span 2.1, or 14% of ωB97M-V's value. They share the structures and the model of the water, whose errors aren't in that spread.", "in_another_continuum": {"ωB97M-V in C-PCM": 16.3}}], "free_energy's_parts_kJ_per_mol": {"ωB97M-V energy in a vacuum": 1196.4, "ωB97M-V SMD solvation": 79.7, "the protons' cited hydration": -1112.5, "B3LYP-D4 nuclear motion, with spin and symmetry": -81.0, "total with no outer waters": 82.6, "ωB97M-V change to the model with outer waters": -5.2, "total with 12 outer waters": 77.5}, "species": [{"species": "[Ca(C₅H₇O₂)(H₂O)₅]⁺", "spin": "singlet", "coordination_number": 7, "shape": "pentagonal bipyramidal", "opposite_each_other": ["H₂O and H₂O"], "bonds_to_the_centre": [{"donor": "carbonyl O of C₅H₇O₂", "B3LYP-D4_lengths_Å": [2.329, 2.331], "ωB97M-V_bond_orders": [0.07, 0.07]}, {"donor": "H₂O", "B3LYP-D4_lengths_Å": [2.412, 2.419, 2.45, 2.452, 2.463], "ωB97M-V_bond_orders": [0.06, 0.06, 0.05, 0.05, 0.05]}], "ωB97M-V_charges_e": {"Ca": 1.76, "C₅H₇O₂": -0.9, "H₂O, on average": 0.03}, "most_positive_proton": {"on": "O", "ωB97M-V_charge_e": 0.428, "B3LYP-D4_bond_length_Å": 0.969}, "ωB97M-V_levels_eV": {"highest filled": -8.498, "lowest empty": 0.423}, "ωB97M-V_dipole_D": 11.08, "ωB97M-V_SMD_solvation_energy_kJ_per_mol": -291.4, "B3LYP-D4_zero_point_energy_kJ_per_mol": 597.5, "symmetry_number": 2, "searched": {"relaxations by the learned potential": 220, "constitutions ranked by DFT": 32, "forms that DFT began to relax": 9}, "other_forms": [{"form": "[Ca(C₅H₇O₂)(H₂O)₆]⁺", "spin": "singlet", "shape": "dodecahedral", "donors": {"carbonyl O of C₅H₇O₂": 2, "H₂O": 6}, "free_energy_above_it_with_no_outer_waters_kJ_per_mol": {"ωB97M-V": 12.2, "PBE0-D3(BJ)": 15.1, "r²SCAN-D4": 10.3, "LC-ωPBE-D3(BJ)": 17.4}}, {"form": "[Ca(C₅H₇O₂)(H₂O)₄]⁺", "spin": "singlet", "shape": "octahedral", "donors": {"carbonyl O of C₅H₇O₂": 2, "H₂O": 4}, "free_energy_above_it_with_no_outer_waters_kJ_per_mol": {"ωB97M-V": 8.3, "PBE0-D3(BJ)": 3.2, "r²SCAN-D4": 10.1, "LC-ωPBE-D3(BJ)": 1.8}}], "B3LYP-D4_harmonic_wavenumbers_cm⁻¹": "8 28 36 45 61 66 82 84 86 88 97 101 115 119 126 130 141 152 155 165 171 174 180 182 192 194 208 219 222 246 276 283 299 346 369 378 388 395 396 416 537 577 655 677 797 945 950 1022 1023 1032 1035 1215 1275 1353 1356 1394 1425 1425 1430 1454 1544 1567 1568 1575 1581 1584 1611 3028 3028 3102 3102 3146 3147 3206 3768 3769 3770 3771 3773 3845 3849 3850 3852 3852", "B3LYP-D4_atoms_Å": "Ca 0.000 0.000 0.000; C 0.233 -3.022 -3.562; C -0.169 -1.754 -2.842; O 0.130 -1.681 -1.607; C -0.843 -0.747 -3.569; C -1.305 0.479 -3.043; C -2.038 1.431 -3.962; O -1.154 0.855 -1.836; H 1.324 -3.155 -3.480; H -0.235 -3.886 -3.062; H -0.052 -3.021 -4.622; H -1.038 -0.942 -4.624; H -2.130 1.050 -4.988; H -1.508 2.398 -3.981; H -3.045 1.624 -3.556; O -0.968 2.137 0.713; O 1.208 0.784 1.998; O 2.009 0.823 -1.051; O -2.028 -0.858 1.001; O 0.908 -1.969 1.141; H -1.687 2.498 0.171; H 1.454 -1.979 1.942; H 2.631 1.465 -0.676; H 2.014 0.359 2.329; H -2.216 -1.808 1.060; H 2.096 0.909 -2.013; H 1.317 1.727 2.198; H -2.891 -0.435 0.868; H 1.218 -2.715 0.605; H -1.179 2.390 1.625", "forms_compared_with_outer_waters": {"about": "Each is from its own search, and as DFT left it. Their free energies are by ωB97M-V and the learned potential's vibrations, and are unsure by about 10 kJ/mol. ", "forms": [{"form": "[Ca(C₅H₇O₂)(H₂O)₅]⁺", "spin": "singlet", "shape": "pentagonal bipyramidal", "donors": {"carbonyl O of C₅H₇O₂": 2, "H₂O": 5}, "free_energy_kJ_per_mol": 0}, {"form": "[Ca(C₅H₇O₂)(H₂O)₆]⁺", "spin": "singlet", "shape": "square antiprismatic", "donors": {"carbonyl O of C₅H₇O₂": 2, "H₂O": 6}, "free_energy_kJ_per_mol": 3}]}, "its_clusters_with_outer_waters": [{"hydrogen_bonds_given_to_the_outer_waters": 10, "hydrogen_bonds_taken_from_them": 5, "ωB97M-V_charge_on_them_e": 0.25, "B3LYP-D4_bonds_to_the_centre_Å": {"carbonyl O of C₅H₇O₂": [2.363, 2.39], "H₂O": [2.401, 2.415, 2.474, 2.512, 2.527]}, "ωB97M-V_chemical_potential_less_that_with_no_outer_waters_kJ_per_mol": -1.7}], "the_first_cluster's_B3LYP-D4_atoms_Å": "Ca 0.000 0.000 0.000; C 0.701 -2.556 -3.866; C 0.086 -1.463 -3.025; O 0.139 -1.613 -1.757; C -0.512 -0.366 -3.677; C -1.201 0.693 -3.051; C -1.899 1.717 -3.914; O -1.294 0.846 -1.787; H 1.755 -2.691 -3.572; H 0.185 -3.509 -3.662; H 0.648 -2.343 -4.941; H -0.495 -0.370 -4.767; H -1.720 1.560 -4.985; H -1.564 2.727 -3.628; H -2.984 1.671 -3.720; O -0.721 2.275 0.831; O 1.302 0.687 1.988; O 2.033 0.630 -1.140; O -2.076 -0.813 0.892; O 0.865 -2.020 1.216; H -1.457 2.629 0.283; H 1.713 -1.874 1.696; H 2.627 1.301 -0.734; H 2.065 0.105 2.203; H -1.977 -1.368 1.694; H 2.599 -0.179 -1.188; H 1.619 1.613 2.005; H -2.793 -0.169 1.097; H 1.006 -2.807 0.635; H -1.108 2.220 1.738; O 2.300 -0.831 5.236; H 1.412 -0.479 4.999; H 2.717 -0.127 5.756; O 3.696 -1.568 -0.917; H 3.151 -2.233 -0.468; H 4.206 -1.127 -0.200; O 1.651 3.424 1.525; H 1.552 4.104 2.208; H 0.742 3.220 1.194; O -1.946 1.992 3.303; H -2.009 2.743 3.911; H -1.392 1.310 3.760; O 3.766 2.348 0.195; H 4.283 3.001 -0.300; H 3.092 2.859 0.703; O -0.185 0.093 4.201; H -0.579 -0.774 3.951; H 0.342 0.344 3.402; O -3.005 2.663 -0.715; H -2.485 1.980 -1.208; H -3.464 2.164 -0.008; O -1.111 -2.258 3.058; H -1.286 -3.141 3.415; H -0.339 -2.349 2.442; O 0.997 -3.914 -0.713; H 1.867 -4.152 -1.066; H 0.709 -3.112 -1.230; O 3.105 -1.305 2.631; H 3.903 -0.861 2.267; H 3.032 -1.118 3.595; O 4.932 -0.008 1.052; H 4.590 0.886 0.807; H 5.892 0.085 1.133; O -3.871 1.173 1.532; H -4.741 0.973 1.908; H -3.316 1.505 2.278"}, {"species": "[Ca(C₅H₇O₂)(OH)(H₂O)₃]", "spin": "singlet", "coordination_number": 6, "shape": "distorted octahedral", "opposite_each_other": ["H₂O and OH", "H₂O and carbonyl O of C₅H₇O₂", "H₂O and carbonyl O of C₅H₇O₂"], "bonds_to_the_centre": [{"donor": "carbonyl O of C₅H₇O₂", "B3LYP-D4_lengths_Å": [2.313, 2.314], "ωB97M-V_bond_orders": [0.08, 0.08]}, {"donor": "OH", "B3LYP-D4_lengths_Å": [2.214], "ωB97M-V_bond_orders": [0.1]}, {"donor": "H₂O", "B3LYP-D4_lengths_Å": [2.426, 2.432, 2.457], "ωB97M-V_bond_orders": [0.06, 0.06, 0.05]}], "ωB97M-V_charges_e": {"Ca": 1.76, "C₅H₇O₂": -0.91, "H₂O, on average": 0.03, "OH": -0.94}, "most_positive_proton": {"on": "O", "ωB97M-V_charge_e": 0.428, "B3LYP-D4_bond_length_Å": 0.97}, "ωB97M-V_levels_eV": {"highest filled": -8.468, "lowest empty": 0.502}, "ωB97M-V_dipole_D": 11.35, "ωB97M-V_SMD_solvation_energy_kJ_per_mol": -180.9, "B3LYP-D4_zero_point_energy_kJ_per_mol": 500.6, "symmetry_number": 1, "searched": {"relaxations by the learned potential": 220, "constitutions ranked by DFT": 27, "forms that DFT began to relax": 9}, "other_forms": [{"form": "[Ca(C₅H₇O₂)(OH)(H₂O)₄]", "spin": "singlet", "shape": "capped trigonal prismatic", "donors": {"carbonyl O of C₅H₇O₂": 2, "H₂O": 4, "OH": 1}, "free_energy_above_it_with_no_outer_waters_kJ_per_mol": {"ωB97M-V": 8.3, "PBE0-D3(BJ)": 3.5, "r²SCAN-D4": -0.9, "LC-ωPBE-D3(BJ)": 9.1}}, {"form": "[Ca(C₅H₇O₂)(OH)(H₂O)₂]", "spin": "singlet", "shape": "trigonal bipyramidal", "donors": {"carbonyl O of C₅H₇O₂": 2, "H₂O": 2, "OH": 1}, "free_energy_above_it_with_no_outer_waters_kJ_per_mol": {"ωB97M-V": 18.7, "PBE0-D3(BJ)": 15.7, "r²SCAN-D4": 19.1, "LC-ωPBE-D3(BJ)": 14.7}}], "B3LYP-D4_harmonic_wavenumbers_cm⁻¹": "20 30 40 52 69 76 82 84 86 87 97 98 110 118 121 123 130 155 166 172 176 187 194 220 245 281 285 340 355 364 397 400 408 538 577 655 676 796 945 947 1022 1023 1031 1034 1218 1272 1353 1356 1392 1424 1425 1430 1453 1542 1576 1577 1578 1608 3029 3029 3102 3102 3147 3147 3205 3770 3770 3771 3848 3848 3848 3855", "B3LYP-D4_atoms_Å": "Ca 0.000 0.000 0.000; C 4.491 0.932 0.829; C 3.302 0.314 0.128; O 2.152 0.614 0.586; C 3.538 -0.542 -0.972; C 2.556 -1.200 -1.746; C 3.008 -2.065 -2.902; O 1.300 -1.124 -1.549; H 4.475 0.642 1.893; H 4.401 2.031 0.794; H 5.451 0.634 0.388; H 4.578 -0.704 -1.255; H 2.628 -3.091 -2.758; H 4.099 -2.096 -3.012; H 2.560 -1.684 -3.835; O -1.947 -1.378 -0.442; O 0.307 -1.852 1.585; O -0.946 1.059 1.974; O -0.775 1.698 -1.191; H -2.575 -1.197 -1.159; H -1.990 -2.337 -0.301; H 1.092 -1.891 2.153; H -0.402 -2.262 2.105; H -1.158 2.005 2.008; H -0.702 0.820 2.881; H -0.684 2.122 -2.052", "forms_compared_with_outer_waters": {"about": "Each is from its own search, and as DFT left it. Their free energies are by ωB97M-V and the learned potential's vibrations, and are unsure by about 10 kJ/mol. ", "forms": [{"form": "[Ca(C₅H₇O₂)(OH)(H₂O)₃]", "spin": "singlet", "shape": "octahedral", "donors": {"carbonyl O of C₅H₇O₂": 2, "H₂O": 3, "OH": 1}, "free_energy_kJ_per_mol": 0}, {"form": "[Ca(C₅H₇O₂)(OH)(H₂O)₄]", "spin": "singlet", "shape": "capped trigonal prismatic", "donors": {"carbonyl O of C₅H₇O₂": 2, "H₂O": 4, "OH": 1}, "free_energy_kJ_per_mol": 10}]}, "its_clusters_with_outer_waters": [{"hydrogen_bonds_given_to_the_outer_waters": 6, "hydrogen_bonds_taken_from_them": 6, "ωB97M-V_charge_on_them_e": -0.14, "B3LYP-D4_bonds_to_the_centre_Å": {"carbonyl O of C₅H₇O₂": [2.323, 2.328], "OH": [2.282], "H₂O": [2.361, 2.439, 2.488]}, "ωB97M-V_chemical_potential_less_that_with_no_outer_waters_kJ_per_mol": -22.9}], "the_first_cluster's_B3LYP-D4_atoms_Å": "Ca 0.000 0.000 0.000; C 4.623 0.463 0.483; C 3.338 0.004 -0.161; O 2.255 0.402 0.384; C 3.401 -0.827 -1.300; C 2.304 -1.371 -2.000; C 2.570 -2.279 -3.176; O 1.078 -1.164 -1.704; H 4.657 0.090 1.521; H 4.630 1.564 0.537; H 5.516 0.117 -0.053; H 4.394 -1.086 -1.665; H 2.195 -3.289 -2.939; H 3.636 -2.345 -3.428; H 2.004 -1.924 -4.051; O -1.992 -1.065 -0.686; O 0.114 -1.979 1.504; O -0.753 0.878 2.147; O -0.445 2.053 -0.890; H -2.930 -0.767 -0.656; H -1.907 -1.818 -1.307; H 0.866 -1.909 2.147; H -0.691 -1.946 2.064; H -1.473 1.561 2.114; H -1.139 0.140 2.667; H -0.128 2.287 -1.774; O -4.184 0.301 2.436; H -4.973 0.366 2.995; H -3.764 1.193 2.457; O -1.168 4.801 2.438; H -0.449 4.405 1.875; H -0.787 4.865 3.326; O -0.002 -4.321 0.055; H -0.618 -4.913 0.511; H 0.049 -3.514 0.625; O 1.941 1.188 2.964; H 0.964 1.221 2.881; H 2.223 1.020 2.031; O -0.813 -3.051 -2.264; H -0.603 -3.620 -1.485; H -0.104 -2.361 -2.220; O -4.421 0.072 -0.299; H -5.280 -0.245 -0.615; H -4.480 0.104 0.686; O -2.109 -1.377 3.128; H -2.938 -0.874 2.938; H -2.140 -1.593 4.072; O -2.817 2.651 2.014; H -2.327 3.470 2.268; H -2.927 2.702 1.026; O 0.706 3.668 0.827; H 0.264 3.053 0.149; H 1.256 3.082 1.370; O -3.014 2.548 -0.681; H -3.493 1.697 -0.721; H -2.034 2.330 -0.821; O -0.243 -4.450 -4.566; H -1.082 -4.812 -4.887; H -0.479 -3.962 -3.739; O 2.087 -1.568 3.348; H 2.104 -0.580 3.307; H 2.970 -1.845 3.061"}], "run_times": ["a search by a learned potential (OrbMol-v2, with a cheap continuum), with single points and forces by B3LYP-D4 in C-PCM water in PySCF, 2 runs (35 to 39 atoms): 755 to 813 s each on 16 vCPUs (AMD EPYC, Intel Xeon).", "relaxation of the likeliest forms by B3LYP-D4 in C-PCM water, in PySCF, 2 runs (32 to 36 atoms): 1,235 to 1,402 s each on 16 vCPUs (AMD EPYC, Intel Xeon).", "a search by a learned potential (OrbMol-v2, with a cheap continuum), with single points by B3LYP-D4 in C-PCM water in PySCF (3 atoms): 18 s on 8 vCPUs (AMD EPYC).", "relaxation of the likeliest forms by B3LYP-D4 in C-PCM water, in PySCF (3 atoms): 17 s on 4 vCPUs (AMD EPYC).", "vibrations by B3LYP-D4 in C-PCM water, in PySCF (3 atoms): 5 s on 4 vCPUs (AMD EPYC).", "def2-TZVPD single points in PySCF, in four functionals in SMD water, and in ωB97M-V also in C-PCM and a vacuum, 5 runs (3 to 27 atoms): 11 to 1,300 s each on 4 vCPUs (AMD EPYC, Intel Xeon).", "def2-TZVPD single points in PySCF, in four functionals in SMD water, and in ωB97M-V also in C-PCM and a vacuum, 4 runs (29 to 33 atoms): 766 to 1,135 s each on 8 vCPUs (AMD EPYC, Intel Xeon).", "vibrations by B3LYP-D4 in C-PCM water, in PySCF, 6 runs (23 to 33 atoms): 438 to 1,862 s each on 16 vCPUs (AMD EPYC, Intel Xeon).", "a search of outer waters by a learned potential (OrbMol-v2, with a cheap continuum), 5 runs (62 to 69 atoms): 765 to 1,664 s each on 32 vCPUs (AMD EPYC, Intel Xeon).", "relaxation with outer waters by B3LYP-D4 in C-PCM water, in PySCF, 4 runs (65 to 69 atoms): 873 to 1,075 s each on 32 vCPUs (AMD EPYC).", "def2-TZVPD single points in PySCF, in three functionals in SMD water, 5 runs (62 to 69 atoms): 1,214 to 2,705 s each on 32 vCPUs (AMD EPYC, Intel Xeon).", "vibrations with outer waters by B3LYP-D4 in C-PCM water, in PySCF, 7 runs (62 to 66 atoms): 2,039 to 3,740 s each on 32 vCPUs (AMD EPYC, Intel Xeon).", "a search for forms with more bound waters by a learned potential (OrbMol-v2, with a cheap continuum), with single points by B3LYP-D4 in C-PCM water in PySCF (32 atoms): 107 s on 8 vCPUs (Intel Xeon).", "relaxation with outer waters by B3LYP-D4 in C-PCM water, in PySCF (62 atoms): 906 s on 16 vCPUs (AMD EPYC)."]}